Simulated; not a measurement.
{"formula": "VCrRh", "space_group": "P4/nmm", "property": "optical response and colour of a metal", "method": {"name": "r²SCAN", "program": "dft", "known_error": "In our tests on 21 metals, its reflectance near 633 nm missed the measured one by 4 percentage points in the median, but by 19 to 28 in copper, TiN and AuAl₂, and in an earlier test by 38 in VN."}, "notes": ["The spectrum is that of independent particles, without local fields or spin–orbit coupling. The free electrons' damping isn't calculated, but taken as 0.1 eV. The transitions between bands are smeared by 0.1 eV, and their lifetimes, which would smooth peaks and dips, are left out.", "A reflectance is a flat surface's at normal incidence, and the colour is that of its mirror reflection in daylight. They and ε are means over polarisations. The film is free-standing and has that mean ε, and the sunlight is AM1.5G. The sphere is far smaller than the wavelength, and a value for a range is a mean over photon energy. The dip is the lowest clear local minimum from 390 to 750 nm, and its place is only rough.", "These are the figures of the magnetic order that is given, and can change much with that order. The plasma energy and colour can be far off if the moments are false.", "The lowest plasmon is taken as the first energy at which ε₁ rises through zero with an ε₂ under 2, or under 5 if that zero is sharp. The strongest peak of energy loss can lie far higher. Over 8 eV ε₁ often grazes zero, so the plasmon can be many eV wide, and another zero could have counted. Its energy hasn't been tested against measurement.", "The remaining notes are on the crystal's structure and ground state.", "r²SCAN puts the magnetic metals Cr, Fe and Co too low in energy beside many of their compounds, so one that has been made can seem unstable, most of all where that element is among its competing phases.", "r²SCAN can give a metal moments that are too large, or that the real one lacks, and can choose the wrong order."], "values": {"unscreened_plasma_energy_of_free_electrons_eV": 3.66, "least_unscreened_plasma_energy_over_polarisations_eV": 1.46, "polarisation_of_plasmon_and_onset": "across c", "lowest_plasmon_eV": 11.43, "interband_onset_eV": null, "reflectance_percent": {"450 nm": 60, "550 nm": 60, "633 nm": 61, "650 nm": 61}, "permittivity_at_633_nm": {"ε1": 8.1, "ε2": 37}, "dip_in_reflectance": {"wavelength_nm": 420, "reflectance_percent": 59}, "interband_ε2": {"0.5 eV": 49, "0.75 eV": 59, "1 eV": 42, "1.25 eV": 39, "1.5 eV": 37, "2 eV": 36, "3 eV": 28, "5 eV": 11}, "colour_CIELAB": {"L*": 82, "a*": 0, "b*": 0, "C*": 0}, "sunlight_absorbed_by_an_opaque_piece_percent": 38, "daylight_through_a_10_nm_film_percent": 12, "width_of_hyperbolic_range_eV": 0.0, "absorption_of_a_small_sphere_in_water_um2_per_um3": {"400 to 700 nm": 7.9, "700 to 1350 nm": 3.1}, "mean_interband_ε2_from_800_to_2500_nm": 46}, "structure": {"origin_choice": 2, "cell": {"a": 2.937, "c": 9.267}, "sites": [["V", "2c", 0.25, 0.25, 0.242], ["Cr", "2c", 0.25, 0.25, 0.923], ["Rh", "2c", 0.25, 0.25, 0.6092]], "relaxed_in": "r²SCAN", "starting_structure": "a calculated one from the Alexandria database"}, "ground_state": {"method": "r²SCAN", "program": "dft", "energy_above_hull_meV_per_atom": 100, "magnetic_order": "antiferromagnetic"}, "notes_on_the_results": {"notes": ["The free electrons' plasma energy is 3.66 eV (4.4 across c and 1.5 along c). The plasmon is given for light polarised across c, where the crystal conducts best. That polarisation's ε₁ first rises through zero at 0.57 eV, but with an ε₂ of 69 that is too damped to count as a plasmon. The lowest zero that is sharp, or has little loss, is the plasmon at 11.43 eV.", "For light polarised across c, the ε₂ of the transitions between bands is already over 1 at 0.3 eV, the lowest energy that is looked at, so no onset is given. A clear window, in which it stays under 1 just above the plasmon, is looked for only where the plasmon lies under 5 eV.", "At 633 nm, depending on the polarisation, it reflects 62% across c and 59% along c, a contrast of 2 points by the unrounded values.", "The absorption of a small sphere of it in water has no strong, clear peak between 0.5 and 5 eV, but rises to 41 μm² per μm³ by 5 eV. The sphere's plasmon needs ε₁ near −3.5 and a small ε₂.", "From 2.48 eV to 3.14 eV, ε₁ is negative for one polarisation and positive for another, and that is the widest of several such stretches. But to count as hyperbolic it has to be larger in size than ε₂ in both, and no such range is 0.05 eV wide. Within that stretch it comes nearest at 2.83 eV, where ε is −3.2 + 26i across c and 3.8 + 30i along c."]}, "run_times": {"this_property": ["r²SCAN single point with independent-particle optics (12 atoms, 576 k-points, 288-point k-mesh for the optics, 201 bands, k·p interpolation between the k-points, spin-polarised): 1.9 min on 16 vCPUs (AMD EPYC)."]}}